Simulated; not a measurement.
{"formula": "YMnO3", "space_group": "P6_3cm", "property": "relaxed structure and ground state", "method": {"name": "rVV10", "program": "VASP 6.6.1", "in_general": "The crystal is relaxed with density functional theory in VASP, a plane-wave PAW code, using rVV10, a nonlocal van der Waals functional, with spin. DFT starts from a learned potential's guess (PET-MAD or PET-OMat) where that lies near the starting structure, and from the starting structure too where the guess goes far. A few collinear magnetic orders are tried wherever a moment survives, and the relaxation keeps the starting symmetry unless such an order lowers it. All this is at 0 K, for perfectly ordered crystals, without zero-point energy, spin–orbit coupling or a Hubbard U. VASP gives the energies, forces and stresses, and our own optimiser moves the atoms and the cell, with the stress corrected for the finite cutoff.", "caveats": ["This functional's exchange is a GGA's, which makes a magnetic insulator's gap far too narrow, or closes it. In our test rev-vdW-DF2 gave NiCl₂ 1.0 eV, where HSE06 gave 4.2."]}, "notes": ["This functional's exchange is a GGA's, which makes a magnetic insulator's gap far too narrow, or closes it. In our test rev-vdW-DF2 gave NiCl₂ 1.0 eV, where HSE06 gave 4.2."], "values": {"volume_Å3_per_atom": 12.66, "density_g_per_cm3": 5.03, "formation_energy_eV_per_atom": -2.875, "band_gap_eV": 0.58, "least_direct_gap_eV": 0.6, "magnetic_order": "antiferromagnetic", "net_spin_moment_μB_per_formula_unit": 0.0, "largest_atomic_spin_moment_μB": 3.03}, "structure": {"cell": {"a": 6.154, "c": 11.58}, "sites": [["Y", "2a", 0, 0, 0], ["Y", "4b", "1/3", "2/3", 0.0453], ["Mn", "6c", 0.3339, 0, 0.276], ["O", "2a", 0, 0, 0.2983], ["O", "4b", "1/3", "2/3", 0.2571], ["O", "6c", 0.3053, 0, 0.1131], ["O", "6c", 0.3609, 0, 0.4383]], "relaxed_in": "rVV10", "starting_structure": "a measured one from the Crystallography Open Database", "before_relaxation": {"space_group": "P6_3cm", "cell": {"a": 6.139, "c": 11.407}, "sites": [["Y", "2a", 0, 0, 0], ["Y", "4b", "1/3", "2/3", 0.0408], ["Mn", "6c", 0.3352, 0, 0.2743], ["O", "2a", 0, 0, 0.2961], ["O", "4b", "1/3", "2/3", 0.2557], ["O", "6c", 0.3083, 0, 0.1116], ["O", "6c", 0.3587, 0, 0.4371]]}}, "measured": ["Measured at 293 K: a = 6.139 Å and c = 11.407 Å (Acta Crystallographica C, 2001; COD 2011820). The relaxed volume is 2.0% larger. In the measured cell, the relaxed fractional coordinates put every atom within 0.04 Å of its measured place."], "notes_on_the_results": {"notes": ["Relaxed YMnO₃: space group P6_3cm, 30 atoms in the primitive cell, 12.66 Å³ per atom, 5.03 g/cm³", "Neighbours: Y1 and Y2 have 7 O at 2.28 to 2.45 Å. Mn has 5 O (2 at 1.89, 2 at 2.06 and 1 at 2.07 Å) [MnO₅ trigonal bipyramid]. O1 and O2 have 3 Mn at 2.06 to 2.07 Å and 1 Y at 2.34 to 2.45 Å. O3 and O4 have 1 Mn at 1.89 Å and 3 Y at 2.28 to 2.33 Å. The shortest Y–Mn distance is 3.31 Å, Mn–Mn 3.55 Å and Y–Y 3.55 Å.", "Formation energy: −2.875 eV per atom, from hcp Y (space group P6_3/mmc), antiferromagnetic γ-Mn (space group I4/mmm, not its usual form) and O₂ molecules.", "Magnetism: undecided, since the lowest states are too close to rank with confidence. One has a net moment of 1.3 μB per formula unit, and the results here are for another, which is antiferromagnetic, with no net moment. Spins are opposed in 2/3 of the Mn–Mn pairs at 3.55 Å. The moments within atomic spheres, whose radii are about 0.4 of each atom's shortest bond and so grow with it, are Mn ±3.03 and ±2.92; O3 ±0.03; O4 ±0.04 μB.", "This is the lowest state found from 11 collinear starts. On the structure relaxed from parallel spins, rougher runs with fewer k-points give the states these energies in meV per Mn, by the share of Mn–Mn pairs that are opposed: this order (2/3 at 3.58 Å and 5/9 at 6.12 Å), −76; 2/3 at 3.58 Å and 4/9 at 6.12 Å, −75; 2/3 at 3.58 Å and 2/3 at 6.12 Å, −71; 4/9 at 3.58 Å and 7/9 at 6.12 Å, −48; parallel, 0. With each relaxed and with the full k-points, this state lies 80 meV per Mn below parallel spins. The list leaves out further states, from −41 up. In the list, the state at 0 is a metal.", "Band gap (rVV10): 0.58 eV, indirect, from L to Γ. The least direct gap is 0.60 eV, at Γ."]}, "run_times": {"this_calculation": ["VASP, rVV10 single point, 19 runs (spin-polarised): from 6.4 min (30 atoms, 100 k-points, light settings) to 6.5 h (60 atoms, 54 k-points) on 32 vCPUs, summing to 30 h.", "The learned potential PET-OMat, finite-difference Hessian to precondition DFT's relaxation, 4 runs: from 9 s (30 atoms) to 21 s (60 atoms) on 4 vCPUs (AMD EPYC), summing to 67 s.", "VASP, rVV10 relaxation, 3 runs (30 atoms, spin-polarised): from 48 min (75 k-points, 5 steps) to 1.8 h (32 k-points, 7 steps) on 32 vCPUs, summing to 3.8 h.", "VASP, rVV10 relaxation, unfinished (60 atoms, 16 k-points, spin-polarised): 10 h on 32 vCPUs (Intel Xeon).", "VASP, rVV10 single point with band energies (30 atoms, 108 k-points, bands at 275 k-points, spin-polarised): 2.0 h on 32 vCPUs (AMD EPYC).", "Together these used 1452 vCPU-hours."]}}